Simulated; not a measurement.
{"material": "amorphous SiO₂/largely crystalline HfO₂ with an oxide layer of 75% Dy and 25% Sr", "family": "dipole layers between amorphous silica and largely crystalline hafnia", "design": {"dopant": "Dy", "codopant": "Sr", "share": 25}, "added_cations_1e14_per_cm2": {"Dy": 5.44, "Sr": 1.81}, "method": "Learned potentials made this structure. NEP89 quenched the two films, and PET-MAD relaxed them, and then, with every mass set to 25 u, melted the middle of the stack at 5000 K, held it at 3200 K for 4.5 ps, cooled it to 1400 K in 9 ps and then to 100 K, and relaxed it. r²SCAN in our DFT code at 500 eV (PAW, Γ point, dipole correction) then relaxed it for up to 12 steps, towards 0.12 eV/Å. Atoms tagged 0 stayed where the potentials put them, and those tagged 2 moved as one body. The undoped stacks' and crystalline oxides' values were calculated beforehand in our DFT code, with the same PAW files. A threshold shift is the vacuum step of a blank, which is the same stack with a layer of HfO₂, less this stack's. The learned potential is poor for open 4f shells, so it melted Y in place of Dy, and only the DFT relaxation tells the two apart. There Dy is trivalent, with its 4f electrons held in the core, so their levels are left out of the gap.", "check_against_measurements": "This method missed its check: for six elements, differences between mean shifts were 0.32 V off, where 0.25 was allowed and predicting no change gives 0.44. That supports a large change's direction, and not its size. The other quantities are unchecked. Measured with Dy alone, in other stacks: about −0.25 V from a 1 nm cap, of which an unknown share reached the interface (Van Elshocht et al., Journal of Vacuum Science and Technology B 27, 209, 2009). Measured with Sr alone, in other stacks: the most negative of five caps of unknown dose (Kirsch et al., Applied Physics Letters, 2008), whose shifts were 0.25 to 0.6 V in size (Sivasubramani et al., VLSI Symposium 2007).", "limits": "There is no silicon channel, gate metal or fixed charge, and the layer was put at the interface by hand. The potentials have no explicit long-range electrostatics. PET-MAD's energies favour large dipoles more than r²SCAN's do, so it probably exaggerates differences between layers. The slab's free faces can set its gap. The melt's height is fixed by an assumed volume for each oxide, which the added thickness mostly repeats.", "note": "This is one small glass. Its step scatters from glass to glass by 0.6 to 1.2 V, depending on the layer, so only the mean of many is a prediction. A state's shares are as our DFT code divides it among the atoms, and another division would give other shares.", "caution": "Some of these results are doubtful; see the notes after them.", "zero_of_the_shifts": "The blank only adds HfO₂ to HfO₂, which should shift nothing, yet its vacuum step lies 0.26 ± 0.05 V from that of the stack with no layer, for an unknown cause. So the zero of these shifts is unsure by about that much, and those from the blank were mostly more negative than the measured ones.", "threshold_shift_of_all_cells_V": {"mean": -0.654, "standard_error": 0.077, "cells": 128, "mean_from_the_stack_with_no_layer": -0.39}, "r2SCAN": {"vacuum_step_hafnia_less_silica_eV": -1.32, "slab_gap_eV": 4.22, "highest_filled_state_shares": {"O": 0.94, "Si": 0.01, "Hf": 0.03, "Sr": 0.0, "Dy": 0.03}, "lowest_empty_state_shares": {"O": 0.4, "Si": 0.0, "Hf": 0.6, "Sr": 0.0, "Dy": 0.0}, "threshold_shift_V": -0.679, "largest_force_left_eV_per_angstrom": 0.696, "dopants": {"Dy": {"effective_coordination_number": 5.1, "oxygen_bond_angstrom": 2.237, "share_of_its_oxygens_on_Si": 0.48, "share_of_its_oxygens_on_Hf": 0.56}, "Sr": {"effective_coordination_number": 6.07, "oxygen_bond_angstrom": 2.528, "share_of_its_oxygens_on_Si": 0.42, "share_of_its_oxygens_on_Hf": 0.5}}, "Si_O_Si_bridges": 41, "oxygens_on_one_Si": 13, "O_O_bonds": 0}, "HSE06_on_that_structure": {"vacuum_step_hafnia_less_silica_eV": -1.444, "slab_gap_eV": 5.247}, "structure_from_the_learned_potentials": {"cell_angstrom": [10.5, 10.5, 29.0], "elements": "O O O O Si O O Si O O O Si O O Si O O Si O O O O O O O O O O Si O Si O Si O O Si O Si O O O O Si O Si O O Si O O Si Si Si O O Si O O O O O Si Si O Si Si O Si Si Si O O O O O O O O O O O Hf Hf O Hf Hf O O O O O O O O O O O O O Hf O Hf O Hf O O O Hf O O O O Hf O O O O O Hf O Hf O Hf Hf Hf Hf Hf Hf Hf Hf O O O Hf Hf O O Hf O O O Hf O Hf O O O Sr Dy Dy O O Dy Dy O O O O Dy Dy O Sr O", "tags": "1011110101001111001100110100100110001000100101010101011100000001010010011121111122212121112221212222221212111222111122121121111121221222222211121111111111111111111", "positions_angstrom": [[1.116, 1.925, 9.75], [8.316, 8.392, 5.313], [6.299, 5.097, 11.388], [7.997, 1.417, 13.75], [9.118, 2.428, 13.118], [7.199, 5.898, 13.772], [6.318, 6.711, 5.134], [6.848, 4.61, 12.846], [1.421, 1.264, 5.388], [5.645, 0.496, 14.917], [6.534, 1.057, 5.813], [5.37, 5.598, 5.826], [4.218, 9.835, 10.081], [4.327, 5.24, 9.541], [9.004, 7.59, 10.657], [1.418, 3.663, 11.733], [9.181, 1.003, 5.454], [1.27, 0.757, 8.685], [3.149, 0.186, 16.052], [9.824, 2.03, 11.723], [0.269, 9.429, 5.589], [5.67, 9.144, 5.621], [8.238, 8.068, 14.708], [3.356, 7.569, 8.806], [2.613, 5.385, 7.429], [8.386, 7.549, 12.132], [7.86, 4.992, 7.99], [8.038, 2.604, 7.171], [4.856, 5.75, 11.006], [3.978, 0.631, 5.589], [2.709, 4.539, 6.045], [8.95, 6.222, 9.842], [3.827, 8.278, 10.192], [3.137, 3.019, 6.342], [5.168, 0.045, 7.886], [8.206, 8.943, 8.213], [1.305, 9.806, 9.378], [0.126, 0.5, 5.972], [1.202, 4.577, 5.453], [2.591, 0.856, 7.758], [2.02, 7.121, 20.073], [9.595, 8.329, 7.634], [6.825, 8.054, 5.896], [5.006, 7.395, 10.846], [2.78, 1.459, 6.257], [4.547, 2.035, 9.807], [8.992, 4.563, 5.651], [8.503, 6.885, 13.646], [10.44, 6.802, 5.66], [5.743, 3.708, 13.604], [10.389, 5.257, 6.133], [1.13, 9.13, 10.833], [3.793, 6.082, 8.27], [0.1, 7.884, 10.809], [9.788, 3.809, 9.853], [4.126, 1.09, 15.112], [3.939, 5.173, 5.157], [8.042, 10.459, 7.648], [7.034, 8.044, 7.524], [0.086, 0.824, 7.584], [4.993, 6.322, 7.227], [9.786, 8.22, 6.019], [7.77, 4.099, 6.641], [8.258, 8.79, 9.814], [9.235, 4.966, 8.86], [4.516, 0.642, 9.212], [6.305, 4.276, 5.982], [5.329, 0.082, 6.263], [0.34, 2.942, 10.791], [7.97, 1.132, 6.536], [10.423, 5.112, 7.768], [2.529, 8.319, 11.188], [7.99, 0.582, 16.7], [8.508, 3.351, 16.448], [5.723, 7.069, 23.812], [9.79, 10.483, 20.216], [4.207, 1.63, 18.224], [4.534, 3.601, 20.273], [7.344, 8.628, 18.566], [1.956, 5.741, 17.936], [8.485, 1.818, 22.049], [1.765, 8.815, 23.438], [4.352, 0.066, 22.339], [1.879, 0.013, 19.901], [9.599, 3.568, 22.338], [5.719, 5.151, 19.642], [5.763, 5.312, 21.856], [6.885, 0.36, 19.685], [10.282, 7.104, 16.359], [9.924, 7.107, 20.071], [8.164, 7.064, 23.864], [2.913, 0.066, 23.862], [3.236, 5.316, 22.05], [2.161, 4.928, 14.575], [0.472, 7.068, 23.81], [9.727, 3.635, 20.215], [5.723, 3.565, 23.813], [0.515, 8.814, 21.853], [2.913, 3.565, 23.866], [1.764, 5.315, 23.438], [8.164, 0.065, 23.862], [7.017, 8.814, 23.439], [1.623, 8.671, 14.528], [1.765, 1.813, 23.438], [9.965, 5.143, 18.078], [0.513, 5.316, 21.852], [1.18, 0.957, 17.747], [0.732, 8.799, 19.769], [4.852, 7.084, 20.144], [3.236, 1.817, 22.049], [8.487, 8.815, 22.049], [8.484, 5.317, 22.048], [8.551, 3.77, 18.508], [0.76, 10.142, 11.972], [1.704, 3.433, 19.524], [10.288, 10.458, 15.449], [8.164, 3.567, 23.865], [5.763, 1.808, 21.856], [3.316, 7.08, 18.542], [0.513, 1.807, 21.854], [3.046, 0.032, 18.139], [9.944, 9.068, 18.096], [7.016, 1.814, 23.44], [5.752, 8.999, 19.727], [0.696, 8.782, 16.249], [0.818, 5.26, 19.622], [0.65, 1.74, 19.654], [10.092, 1.829, 16.379], [4.35, 3.567, 22.342], [5.437, 1.833, 19.747], [2.913, 7.065, 23.863], [5.764, 8.813, 21.855], [4.464, 0.015, 20.242], [9.602, 0.066, 22.337], [7.016, 5.315, 23.44], [3.236, 8.816, 22.049], [0.473, 3.568, 23.808], [4.351, 7.068, 22.339], [5.723, 0.067, 23.811], [0.472, 0.066, 23.81], [9.422, 1.846, 18.435], [8.452, 10.424, 18.552], [6.646, 3.211, 18.895], [9.601, 7.066, 22.337], [3.246, 1.37, 13.743], [10.281, 2.44, 14.279], [7.517, 5.572, 18.941], [3.107, 3.675, 17.357], [7.684, 10.067, 14.837], [6.629, 2.59, 15.277], [3.765, 5.473, 12.139], [1.959, 8.619, 17.87], [3.203, 3.664, 13.215], [8.865, 7.085, 18.093], [0.889, 3.205, 16.55], [4.458, 2.606, 15.643], [9.894, 6.095, 13.819], [4.423, 8.876, 18.22], [0.296, 5.055, 15.644], [1.353, 0.264, 13.847], [4.632, 5.572, 18.07], [1.641, 6.681, 12.927], [8.265, 3.792, 12.83]]}, "structure_after_r2SCAN": {"cell_angstrom": [10.5, 10.5, 29.0], "elements": "O O O O Si O O Si O O O Si O O Si O O Si O O O O O O O O O O Si O Si O Si O O Si O Si O O O O Si O Si O O Si O O Si Si Si O O Si O O O O O Si Si O Si Si O Si Si Si O O O O O O O O O O O Hf Hf O Hf Hf O O O O O O O O O O O O O Hf O Hf O Hf O O O Hf O O O O Hf O O O O O Hf O Hf O Hf Hf Hf Hf Hf Hf Hf Hf O O O Hf Hf O O Hf O O O Hf O Hf O O O Sr Dy Dy O O Dy Dy O O O O Dy Dy O Sr O", "tags": "1011110101001111001100110100100110001000100101010101011100000001010010011121111122212121112221212222221212111222111122121121111121221222222211121111111111111111111", "positions_angstrom": [[1.03, 1.89, 9.774], [8.316, 8.392, 5.313], [6.103, 4.959, 11.414], [7.556, 1.262, 13.537], [8.745, 2.243, 12.968], [7.014, 5.858, 13.739], [6.318, 6.711, 5.134], [6.622, 4.523, 12.884], [1.421, 1.264, 5.388], [5.076, 0.241, 14.663], [6.534, 1.057, 5.813], [5.37, 5.598, 5.826], [4.356, 9.71, 10.129], [4.266, 5.181, 9.512], [8.95, 7.583, 10.65], [1.114, 3.537, 11.845], [9.181, 1.003, 5.454], [1.27, 0.757, 8.685], [2.515, 0.021, 15.748], [9.476, 1.916, 11.559], [0.269, 9.429, 5.589], [5.67, 9.144, 5.621], [8.23, 8.004, 14.631], [3.354, 7.545, 8.854], [2.613, 5.385, 7.429], [8.233, 7.514, 12.079], [7.86, 4.992, 7.99], [8.038, 2.604, 7.171], [4.67, 5.605, 11.033], [3.978, 0.631, 5.589], [2.709, 4.539, 6.045], [8.957, 6.221, 9.834], [3.785, 8.211, 10.273], [3.137, 3.019, 6.342], [5.168, 0.045, 7.886], [8.206, 8.943, 8.213], [1.336, 9.785, 9.35], [0.126, 0.5, 5.972], [1.202, 4.577, 5.453], [2.591, 0.856, 7.758], [1.213, 6.867, 19.782], [9.595, 8.329, 7.634], [6.825, 8.054, 5.896], [4.851, 7.253, 11.002], [2.78, 1.459, 6.257], [4.544, 1.928, 9.894], [8.992, 4.563, 5.651], [8.347, 6.786, 13.556], [10.44, 6.802, 5.66], [5.48, 3.668, 13.632], [10.389, 5.257, 6.133], [1.076, 9.132, 10.806], [3.793, 6.082, 8.27], [0.039, 7.884, 10.832], [9.705, 3.77, 9.819], [3.586, 0.869, 14.853], [3.939, 5.173, 5.157], [8.042, 10.459, 7.648], [7.034, 8.044, 7.524], [0.086, 0.824, 7.584], [4.993, 6.322, 7.227], [9.786, 8.22, 6.019], [7.77, 4.099, 6.641], [8.238, 8.796, 9.812], [9.235, 4.966, 8.86], [4.578, 0.546, 9.278], [6.305, 4.276, 5.982], [5.329, 0.082, 6.263], [0.134, 2.832, 10.795], [7.97, 1.132, 6.536], [10.423, 5.112, 7.768], [2.462, 8.339, 11.226], [7.226, 0.372, 16.421], [7.879, 3.109, 16.252], [4.913, 6.824, 23.554], [8.981, 10.226, 19.958], [3.424, 1.348, 17.964], [3.754, 3.362, 20.0], [6.538, 8.382, 18.332], [1.177, 5.457, 17.641], [7.675, 1.572, 21.792], [0.955, 8.569, 23.181], [3.542, -0.179, 22.082], [1.089, -0.253, 19.631], [8.789, 3.322, 22.081], [4.913, 4.927, 19.392], [4.954, 5.067, 21.598], [6.083, 0.116, 19.416], [9.537, 6.74, 16.283], [9.11, 6.876, 19.831], [7.355, 6.818, 23.607], [2.103, -0.18, 23.605], [2.426, 5.071, 21.793], [1.887, 4.788, 14.62], [-0.338, 6.822, 23.553], [8.934, 3.348, 19.988], [4.913, 3.32, 23.556], [-0.295, 8.568, 21.596], [2.103, 3.32, 23.609], [0.955, 5.07, 23.181], [7.354, -0.18, 23.605], [6.207, 8.569, 23.182], [0.934, 8.448, 14.425], [0.956, 1.568, 23.181], [9.187, 4.864, 17.913], [-0.296, 5.071, 21.595], [0.43, 0.692, 17.476], [-0.083, 8.553, 19.498], [4.02, 6.842, 19.891], [2.426, 1.572, 21.792], [7.677, 8.57, 21.792], [7.675, 5.071, 21.791], [7.774, 3.493, 18.295], [0.617, 10.196, 11.849], [0.931, 3.175, 19.321], [9.526, 10.264, 15.212], [7.354, 3.322, 23.608], [4.953, 1.562, 21.599], [2.503, 6.846, 18.249], [-0.297, 1.561, 21.597], [2.256, -0.24, 17.844], [9.11, 8.822, 17.84], [6.206, 1.568, 23.183], [4.94, 8.757, 19.468], [-0.267, 8.5, 15.959], [0.046, 4.989, 19.384], [-0.116, 1.479, 19.431], [9.457, 1.626, 16.187], [3.54, 3.321, 22.085], [4.649, 1.586, 19.476], [2.103, 6.82, 23.606], [4.954, 8.568, 21.598], [3.666, -0.228, 19.986], [8.792, -0.179, 22.08], [6.206, 5.07, 23.183], [2.426, 8.57, 21.792], [-0.337, 3.322, 23.551], [3.541, 6.822, 22.082], [4.913, -0.179, 23.554], [-0.338, -0.18, 23.553], [8.679, 1.579, 18.207], [7.65, 10.19, 18.285], [5.833, 2.934, 18.538], [8.792, 6.821, 22.08], [2.771, 1.174, 13.47], [9.898, 2.139, 14.119], [6.736, 5.279, 18.765], [2.497, 3.426, 17.13], [7.16, 9.875, 14.517], [6.108, 2.283, 15.188], [3.515, 5.248, 12.077], [1.123, 8.382, 17.566], [2.904, 3.493, 13.259], [8.044, 6.807, 17.891], [0.261, 2.978, 16.43], [3.896, 2.396, 15.38], [9.697, 5.936, 13.673], [3.622, 8.625, 17.95], [-0.063, 4.893, 15.576], [0.87, 0.113, 13.848], [3.869, 5.379, 17.806], [1.425, 6.5, 12.829], [8.01, 3.679, 12.816]]}, "notes_on_the_results": {"known_limit": "Where our DFT code holds a lanthanide's 4f shell in the core, it uses pslibrary's PAW files with an added f projector. That projector was set by agreement with VASP, so a repeat in VASP isn't wholly independent. "}, "run_times": ["melt and quench of 2 cells with the learned potential PET-MAD, 64 runs (163 atoms): 3,008 to 5,317 s each on 4 vCPUs (AMD EPYC, Intel Xeon).", "r²SCAN relaxation in our DFT code, 128 runs (163 atoms): 132 to 800 s each on 16 vCPUs (AMD EPYC, Intel Xeon).", "HSE06 single point in our DFT code, 4 runs (163 atoms): 485 to 1,202 s each on 16 vCPUs (AMD EPYC, Intel Xeon)."]}